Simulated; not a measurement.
{"material": "amorphous Bi₅₃Ti₃₀Si₁₇ oxide", "family": "optical oxide films and glasses", "design": {"base": "Bi", "second": "Ti", "second_percent": 30, "third": "Si", "third_percent": 17, "fourth": null, "fourth_percent": 0}, "nominal_atomic_percent": {"Bi": 19.38, "O": 63.44, "Si": 6.22, "Ti": 10.97}, "method": "One cell of this glass, which learned potentials quenched from the melt and DFT then relaxed. One cell's values scatter about the glass's. Springs kept the hot anions from pairing. So fast a quench leaves more disorder than a real glass has, and the composition may really crystallise or unmix. VASP then calculated the cells in r²SCAN+rVV10 at one k-point, without spin. A cell counts as relaxed if no force is over 0.15 eV/Å. A learned potential proposes how the ions follow a strain or a field, and directions in which it slides are pinned. That can leave one cell's modulus a fifth too high. The moduli are Voigt's averages, an upper bound. Neighbours are counted within 1.32 times the cation's usual distance to its three nearest anions, and their means are over the cations. The mean bond length averages each kind of bond's median. The formation energy is from the elements' crystals and molecules, whose runs had their own cutoff and k-meshes, with no correction. The electrons' responses are plain r²SCAN's. ε∞ and the Born charges are from our DFT code, by perturbation theory on a 3×3×3 mesh, and the ions' part of κ from its r²SCAN+rVV10 forces at one k-point. For the charges and the ions' part, our DFT code first relaxed each cell's atoms and volume again, in r²SCAN+rVV10. ε∞, the other values and any relaxed structure shown are of the cells as VASP had relaxed them. The spectrum is VASP's, of independent electrons on a 2×2×2 mesh, with the empty bands raised by HSE06's shift. Tauc's line is fitted where α is 30,000 to 200,000 per cm, and no gap is given where it ends well below the cells' lowest transitions. The index is at 633 nm, from our DFT code's ε∞, with that spectrum's dispersion.", "check_against_measurements": {"summary": "Against measurements on dense films and bulk glasses of oxides and oxynitrides, this method's mean error, and its root-mean-square error in a change, were: density 1% low and 5% (45 cases); Young's modulus 18% low and 21% (29 cases); index 1% high and 3% (34 cases); dielectric constant κ 3% low and 37% (76 cases); Tauc gap 13% low and 23% (31 cases, and 1 with no value). Over amorphous materials of all sorts, they were 1% high and 2% for 50 bond lengths, and 1% high and 13% for 53 coordination numbers. No formation energy or thermal conductivity was compared. Those cases had ε∞, the Born charges and the forces from VASP, so the index and κ with our DFT code's haven't been compared with measurements.", "properties": {"density": {"bar": "met", "least_change_taken_as_resolved": "12%"}, "Young's modulus": {"bar": "missed, with an error in a change of 21% (23% among films), against a bar of 11% and 64% for predicting no change", "least_change_taken_as_resolved": "26%"}, "refractive index": {"bar": "missed, with an error in a change of 4.1% among films, against a bar of 3.5% and 19% for predicting no change", "least_change_taken_as_resolved": "7%"}, "dielectric constant κ": {"bar": "missed, with an error in a change of 37% (45% among films), against a bar of 15% and 90% for predicting no change", "least_change_taken_as_resolved": "57%"}, "Tauc gap": {"bar": "missed, with an error in a change of 23%, against a bar of 9% and 39% for predicting no change", "least_change_taken_as_resolved": "26%"}, "mean bond length": {"bar": "missed, with an error in a change of 2.7% among films, against a bar of 2% and 22% for predicting no change", "least_change_taken_as_resolved": "4%"}, "mean coordination number": {"bar": "missed, with an error in a change of 13% (15% among films), against a bar of 10% and 69% for predicting no change", "least_change_taken_as_resolved": "17%"}}}, "doubts": ["Our DFT code's relaxation rearranged it, moving an atom by 1.1 Å, so the ions' part of its κ is of a different structure from its other values."], "atoms_in_the_cell": {"Bi": 20, "O": 64, "Si": 6, "Ti": 11}, "density_g_per_cm3": 6.711, "youngs_modulus_gpa": 71.125, "mean_coordination": 5.459, "mean_bond_length_angstrom": 2.126, "formation_energy_ev_per_atom": -2.284, "static_dielectric_constant": 29.461, "refractive_index": 2.277, "tauc_gap_ev": 3.618, "bulk_modulus_gpa": 60.461, "shear_modulus_gpa": 27.273, "electronic_dielectric_constant": 4.893, "hse06_gap_between_levels_at_gamma_ev": 3.638, "failures": [], "structure_from_the_learned_potential": {"cubic_cell_side_angstrom": 11.388, "positions_angstrom": {"Bi": [[10.627, 4.151, 9.208], [9.031, 5.369, 1.387], [0.036, 8.219, 2.978], [1.88, 4.145, 6.279], [7.639, 7.979, 9.118], [6.055, 10.327, 3.086], [4.494, 1.775, 0.84], [10.026, 4.85, 4.74], [7.298, 3.684, 10.131], [10.993, 1.469, 6.005], [0.139, 1.378, 2.123], [0.953, 7.731, 11.024], [5.506, 7.513, 0.208], [1.405, 4.787, 2.642], [3.565, 10.401, 8.964], [6.754, 2.634, 3.876], [8.994, 9.633, 0.686], [4.86, 5.881, 8.267], [6.74, 6.246, 4.622], [3.024, 10.052, 1.196]], "O": [[7.189, 10.833, 0.723], [11.203, 6.292, 9.239], [0.746, 6.42, 3.822], [6.045, 9.296, 9.696], [1.503, 9.23, 4.937], [0.335, 3.262, 4.99], [4.923, 9.029, 1.764], [1.764, 8.351, 1.675], [0.757, 10.81, 2.959], [7.684, 0.342, 5.182], [7.618, 7.96, 0.097], [8.696, 1.86, 10.264], [7.679, 1.119, 2.729], [1.931, 0.445, 9.474], [10.644, 7.431, 1.109], [8.965, 0.686, 7.77], [3.938, 1.402, 8.312], [5.668, 3.889, 8.472], [6.92, 4.785, 6.191], [5.995, 8.819, 4.65], [10.427, 7.908, 7.247], [3.491, 5.912, 10.072], [3.263, 3.81, 8.042], [9.194, 4.881, 10.602], [8.085, 4.95, 3.541], [6.363, 7.48, 7.303], [1.334, 5.42, 0.613], [10.203, 1.163, 3.969], [9.941, 10.109, 5.135], [5.093, 1.313, 3.747], [11.028, 5.172, 7.003], [2.95, 9.108, 10.668], [6.18, 5.937, 1.553], [5.012, 5.052, 3.77], [1.566, 0.623, 5.23], [10.669, 4.389, 2.53], [3.756, 4.811, 1.334], [3.64, 2.938, 10.686], [6.618, 2.234, 6.715], [8.984, 3.142, 5.784], [5.769, 3.327, 1.973], [3.276, 10.896, 3.845], [0.176, 9.774, 10.615], [8.269, 9.817, 2.929], [7.752, 9.617, 6.932], [6.577, 0.526, 8.805], [4.585, 11.27, 10.867], [8.459, 3.219, 1.204], [2.562, 2.204, 2.95], [3.951, 8.471, 6.694], [10.83, 0.694, 9.617], [8.582, 10.581, 9.972], [1.12, 2.584, 7.561], [6.376, 6.278, 9.713], [3.687, 2.693, 5.741], [8.38, 3.778, 8.239], [1.169, 0.504, 0.431], [1.755, 9.666, 7.821], [1.368, 3.609, 10.063], [8.853, 7.389, 5.029], [5.507, 10.826, 6.688], [9.755, 0.528, 1.186], [1.506, 6.914, 7.169], [6.421, 1.677, 11.324]], "Si": [[7.722, 3.5, 6.779], [11.359, 6.645, 7.654], [1.717, 10.693, 4.274], [5.148, 4.832, 2.175], [0.636, 11.308, 10.399], [9.218, 0.581, 9.371]], "Ti": [[5.752, 9.026, 6.398], [2.16, 8.553, 6.581], [4.725, 2.653, 7.386], [8.156, 1.505, 0.93], [2.349, 2.399, 9.03], [9.23, 8.744, 6.079], [3.367, 1.449, 4.292], [7.187, 0.182, 7.069], [6.389, 11.06, 10.398], [2.771, 4.645, 11.057], [8.903, 11.241, 3.981]]}}, "structure_relaxed_by_dft": {"cubic_cell_side_angstrom": 11.343, "positions_angstrom": {"Bi": [[10.579, 4.108, 9.184], [8.973, 5.413, 1.376], [0.01, 8.198, 3.043], [1.898, 4.139, 6.237], [7.639, 7.934, 9.09], [6.027, 10.315, 3.044], [4.44, 1.776, 0.842], [10.017, 4.833, 4.703], [7.248, 3.683, 10.135], [10.936, 1.481, 6.024], [0.122, 1.45, 2.177], [0.918, 7.664, 11.029], [5.449, 7.492, 0.172], [1.425, 4.82, 2.609], [3.534, 10.298, 8.941], [6.741, 2.667, 3.834], [8.996, 9.582, 0.689], [4.877, 5.814, 8.168], [6.712, 6.229, 4.601], [2.955, 9.967, 1.177]], "O": [[7.161, 10.763, 0.726], [11.172, 6.26, 9.21], [0.698, 6.372, 3.905], [6.004, 9.24, 9.642], [1.509, 9.193, 4.905], [0.347, 3.242, 4.934], [4.841, 8.997, 1.747], [1.76, 8.222, 1.733], [0.736, 10.768, 2.924], [7.613, 0.286, 5.142], [7.602, 7.915, 0.07], [8.666, 1.844, 10.227], [7.656, 1.096, 2.718], [1.95, 0.453, 9.464], [10.537, 7.377, 1.165], [8.93, 0.684, 7.719], [3.919, 1.359, 8.266], [5.669, 3.805, 8.456], [6.885, 4.747, 6.18], [5.938, 8.787, 4.636], [10.383, 7.848, 7.204], [3.487, 5.919, 9.96], [3.29, 3.786, 7.986], [9.147, 4.903, 10.569], [8.029, 4.871, 3.538], [6.368, 7.418, 7.217], [1.328, 5.461, 0.554], [10.128, 1.149, 4.002], [9.911, 10.039, 5.122], [5.071, 1.293, 3.655], [10.989, 5.114, 6.979], [2.979, 8.937, 10.621], [6.162, 5.969, 1.6], [4.951, 5.012, 3.768], [1.573, 0.628, 5.197], [10.642, 4.395, 2.481], [3.738, 4.858, 1.291], [3.654, 2.962, 10.608], [6.616, 2.199, 6.672], [8.974, 3.098, 5.778], [5.735, 3.342, 1.928], [3.263, 10.853, 3.762], [0.293, 9.861, 10.84], [8.256, 9.742, 2.903], [7.707, 9.578, 6.926], [6.549, 0.536, 8.781], [4.547, 11.188, 10.842], [8.423, 3.204, 1.2], [2.552, 2.248, 2.921], [3.926, 8.469, 6.766], [10.801, 0.678, 9.544], [8.554, 10.521, 9.919], [1.134, 2.564, 7.532], [6.366, 6.215, 9.655], [3.692, 2.674, 5.695], [8.356, 3.772, 8.23], [1.183, 0.835, 0.408], [1.676, 9.602, 7.809], [1.385, 3.634, 9.986], [8.806, 7.364, 4.968], [5.467, 10.802, 6.661], [9.74, 0.516, 1.18], [1.519, 6.848, 7.131], [6.389, 1.643, 11.285]], "Si": [[7.713, 3.474, 6.768], [11.324, 6.592, 7.623], [1.713, 10.659, 4.235], [5.113, 4.846, 2.166], [0.653, 0.039, 10.439], [9.187, 0.572, 9.323]], "Ti": [[5.729, 8.993, 6.385], [2.137, 8.514, 6.568], [4.727, 2.601, 7.346], [8.14, 1.495, 0.921], [2.357, 2.372, 8.991], [9.172, 8.699, 6.058], [3.362, 1.455, 4.247], [7.139, 0.191, 7.042], [6.356, 11.017, 10.373], [2.773, 4.658, 10.953], [8.858, 11.178, 3.965]]}}, "run_times": ["r²SCAN response to a field in our DFT code, 8 runs (96 to 104 atoms): 32 to 43 s each on one H100.", "r²SCAN+rVV10 relaxation in our DFT code, 4 runs (96 to 104 atoms): 54 to 683 s each on 8 vCPUs (AMD EPYC, Intel Xeon).", "r²SCAN+rVV10 force constants in our DFT code, along moves proposed by the learned potential PET-MAD-S 1.6, 4 runs (96 to 104 atoms): 415 to 1,016 s each on 8 vCPUs (Intel Xeon)."]}